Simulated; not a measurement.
{"formula": "TeO2", "space_group": "Pbca", "property": "Seebeck coefficient against doping and temperature", "of": {"carriers": "holes"}, "method": {"name": "Boltzmann equation at a constant relaxation time, on r²SCAN's bands with spin–orbit coupling and without rVV10", "program": "The DFT code and BoltzTraP2 26.3.1", "known_error": "In our only tests with gaps over 1 eV in r²SCAN, on three oxides and TiCoSb, whose gaps reach 2.2 eV, it fell short of all 14 measured coefficients, typically by a third. Our checks add no k-points between the lines that a note describes, so a value can occasionally be off by several times what they show, above all where many bands cross near an edge, as in a supercell."}, "notes": ["Each mass is that of one parabolic band with as many holes and the same conductivity or Seebeck coefficient.", "The values without an axis are for grains of all orientations side by side.", "While one sign of carrier conducts, the coefficient depends on how the relaxation time changes with energy, and not on its length. The second set of values has scattering in proportion to the density of states, which in doped crystals missed measurements by more, nearly always falling short, and sometimes had the wrong sign.", "The highest power factor is sought among the dopings of 10¹⁷ to 10²¹ per cm³ that give the coefficient the carriers' own sign, and leave the Fermi level within 0.5 eV of the gap.", "Doping only moves the Fermi level in the static crystal's bands, which is crude at 10²¹ per cm³. Phonon drag and polarons are left out, and whether the crystal can be so doped or so heated isn't calculated.", "The remaining notes are on the crystal's structure and ground state.", "A crystal with this formula and space group has been made, but this one began from another, predicted structure, and needn't have the same arrangement of atoms.", "The gap in r²SCAN+rVV10 is typically 20 to 30% too narrow, by our tests."], "structure": {"cell": {"a": 5.21, "b": 13.784, "c": 5.105}, "sites": [["Te", "8c", 0.1869, 0.1276, 0.0755], ["O", "8c", 0.0171, 0.2076, 0.3325], ["O", "8c", 0.1375, 0.5476, 0.3272]], "relaxed_in": "r²SCAN+rVV10", "starting_structure": "a calculated one from the Alexandria database"}, "values": {"net_doping_per_cm3": [1e+18, 1e+19, 1e+20, 1e+21], "seebeck_coefficient_microvolt_per_K": {"300 K": [514, 318, 140, 37], "600 K": [606, 409, 218, 71], "900 K": [660, 462, 268, 101]}, "seebeck_coefficient_with_scattering_by_density_of_states_microvolt_per_K": {"300 K": [466, 271, 100, 13], "600 K": [553, 356, 168, 28], "900 K": [603, 405, 212, 46]}, "seebeck_coefficient_by_axis_microvolt_per_K": {"a": {"300 K": [512, 316, 137, 37], "600 K": [603, 406, 215, 73], "900 K": [659, 461, 267, 106]}, "b": {"300 K": [515, 319, 141, 36], "600 K": [608, 411, 220, 69], "900 K": [661, 463, 268, 96]}, "c": {"300 K": [515, 318, 140, 38], "600 K": [607, 410, 219, 74], "900 K": [663, 465, 271, 106]}}, "conductivity_over_relaxation_time_1e18_per_ohm_m_s": {"300 K": [0.025, 0.25, 2.4, 20], "600 K": [0.023, 0.23, 2.3, 19], "900 K": [0.022, 0.22, 2.1, 18]}, "conductivity_over_relaxation_time_by_axis_1e18_per_ohm_m_s": {"a": {"300 K": [0.027, 0.27, 2.6, 20], "600 K": [0.025, 0.25, 2.4, 19], "900 K": [0.023, 0.22, 2.2, 18]}, "b": {"300 K": [0.035, 0.35, 3.4, 30], "600 K": [0.033, 0.33, 3.3, 28], "900 K": [0.031, 0.31, 3.0, 25]}, "c": {"300 K": [0.013, 0.13, 1.3, 11], "600 K": [0.012, 0.12, 1.2, 10], "900 K": [0.011, 0.11, 1.1, 9.6]}}, "fermi_level_below_the_valence_band_top_eV": {"300 K": [-0.09, -0.03, 0.06, 0.27], "600 K": [-0.24, -0.12, 0.02, 0.26], "900 K": [-0.41, -0.23, -0.04, 0.24]}, "conductivity_mass_in_electron_masses": {"300 K": [1.1, 1.1, 1.2, 1.4], "600 K": [1.2, 1.2, 1.2, 1.5], "900 K": [1.3, 1.3, 1.3, 1.6]}, "seebeck_mass_in_electron_masses": {"300 K": [1.2, 1.2, 1.2, 1.2], "600 K": [1.2, 1.2, 1.2, 1.2], "900 K": [1.2, 1.2, 1.2, 1.2]}, "highest_power_factor_over_relaxation_time_1e10_W_per_m_K2_s": {"300 K": 4.7, "600 K": 13, "900 K": 21}, "doping_at_that_power_factor_per_cm3": {"300 K": 1e+20, "600 K": 3e+20, "900 K": 4e+20}, "seebeck_coefficient_at_that_power_factor_microvolt_per_K": {"300 K": 130, "600 K": 140, "900 K": 153}, "gap_of_these_bands_eV": 3.01}, "ground_state": {"method": "r²SCAN+rVV10", "program": "dft", "energy_above_hull_meV_per_atom": 9, "magnetic_order": "none"}, "notes_on_the_results": {"notes": ["The bands have a gap of 3.01 eV, against a gap of 3.06 eV without spin–orbit coupling.", "The sums count the calculated bands' states within 1.2 eV of the band edges, with BoltzTraP2's limit on the Fermi function's argument (fd._FD_XMAX) set to 60. For the second set, our script finds the mean squared velocity at each energy in bins of 0.005 meV, on up to eight randomly shifted k-meshes.", "BoltzTraP2 interpolated the bands from 496 k-points that symmetry leaves distinct, and misses further points near the edges by about 1 meV. The crystal's lattice planes lie up to 13.8 Å apart, so each k-point near a band edge was put on a line of 16 across the zone, at right angles to those planes. As a check, the sums were repeated with lines of half as many, and with a Fourier series that is smoother from one line to the next, each time with other random shifts. That changes the given tables of Seebeck coefficients and conductivities by 5% or less, with a coefficient's size taken as at least 86 μV/K and at most 500.", "The remaining notes are on the crystal's structure and ground state.", "The crystal lies 9 meV per atom above another structure of this formula, a measured one (COD 1530871) in space group P4_32_12, whose strongest bonds, judged by their lengths, form a three-dimensional network."]}, "run_times": {"this_property": ["r²SCAN single point, 2 runs (24 atoms): 13 s (32 k-points) and 22 s (100 k-points) on 4 vCPUs (AMD EPYC).", "r²SCAN single point with band energies (24 atoms, 32 k-points, bands at 38 k-points): 12 s on 16 vCPUs (AMD EPYC).", "r²SCAN single point with band energies, 4 runs (24 atoms, 32 k-points, bands at 8 k-points): 15 to 17 s each on 4 vCPUs (AMD EPYC), summing to 65 s.", "r²SCAN+SOC single point with band energies, 3 runs (24 atoms, 32 k-points): from 30 s (bands at 27 k-points) to 51 s (bands at 64 k-points) on 16 vCPUs (AMD EPYC), summing to 2.0 min.", "r²SCAN+SOC single point with band energies, 3 runs (24 atoms, 32 k-points, bands at 129 k-points): 3.0 to 3.2 min each on 16 vCPUs (Intel Xeon), summing to 9.3 min.", "BoltzTraP2, band interpolation and Boltzmann transport, 3 runs (24 atoms, 12 bands): from 14 s (267 irreducible k-points) to 26 s (496 irreducible k-points) on 4 vCPUs (AMD EPYC), summing to 63 s.", "Together these used 3.2 vCPU-hours."]}}